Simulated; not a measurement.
{"formula": "CuAu2ZnGa", "space_group": "P2_1/m", "property": "optical response and colour of a metal", "method": {"name": "r²SCAN", "program": "dft", "known_error": "In our tests on 21 metals, its reflectance near 633 nm missed the measured one by 4 percentage points in the median, but by 19 to 28 in copper, TiN and AuAl₂, and in an earlier test by 38 in VN."}, "notes": ["The spectrum is that of independent particles, without local fields or spin–orbit coupling. The free electrons' damping isn't calculated, but taken as 0.1 eV. The transitions between bands are smeared by 0.1 eV, and their lifetimes, which would smooth peaks and dips, are left out.", "A reflectance is a flat surface's at normal incidence, and the colour is that of its mirror reflection in daylight. They and ε are means over polarisations. The film is free-standing and has that mean ε, and the sunlight is AM1.5G. The sphere is far smaller than the wavelength, and a value for a range is a mean over photon energy.", "r²SCAN puts the filled d bands of Cu and Au too high, so any transitions from them begin too low, in a true metal by some tenths of an eV.", "The lowest plasmon is taken as the first energy at which ε₁ rises through zero with an ε₂ under 2, or under 5 if that zero is sharp. The strongest peak of energy loss can lie far higher. Over 8 eV ε₁ often grazes zero, so the plasmon can be many eV wide, and another zero could have counted. Its energy hasn't been tested against measurement."], "structure": {"cell": {"a": 6.332, "b": 3.756, "c": 6.412, "beta": 89.69}, "sites": [["Cu", "2e", 0.2148, 0.25, 0.2582], ["Au", "2e", 0.6722, 0.25, 0.4689], ["Au", "2e", 0.8226, 0.25, 0.0348], ["Zn", "2e", 0.0514, 0.25, 0.6605], ["Ga", "2e", 0.4581, 0.25, 0.8287]], "relaxed_in": "r²SCAN", "starting_structure": "a calculated one from the Alexandria database"}, "values": {"unscreened_plasma_energy_of_free_electrons_eV": 6.03, "least_unscreened_plasma_energy_over_polarisations_eV": 5.8, "polarisation_of_plasmon_and_onset": "none, as they are those of the mean ε", "lowest_plasmon_eV": 12.19, "interband_onset_eV": null, "reflectance_percent": {"450 nm": 67, "550 nm": 70, "633 nm": 73, "650 nm": 74}, "permittivity_at_633_nm": {"ε1": -18, "ε2": 21}, "interband_ε2": {"0.5 eV": 105, "0.75 eV": 73, "1 eV": 59, "1.25 eV": 39, "1.5 eV": 31, "2 eV": 20, "3 eV": 9.9, "5 eV": 4.6}, "plasmonic_quality_−ε1/ε2_at_633_nm": 0.86, "colour_CIELAB": {"L*": 87, "a*": 1, "b*": 3, "C*": 3}, "sunlight_absorbed_by_an_opaque_piece_percent": 26, "daylight_through_a_10_nm_film_percent": 21, "width_of_hyperbolic_range_eV": 0.0, "absorption_of_a_small_sphere_in_water_um2_per_um3": {"400 to 700 nm": 14, "700 to 1350 nm": 2.8}, "mean_interband_ε2_from_800_to_2500_nm": 57}, "ground_state": {"method": "r²SCAN", "program": "dft", "energy_above_hull_meV_per_atom": 60, "magnetic_order": "none"}, "notes_on_the_results": {"notes": ["The free electrons' plasma energy is 6.03 eV (6.2 along b, 6.1 at 24° from c and 5.8 at 24° from a). With the transitions between bands, the lowest plasmon lies at 12.19 eV, where the mean ε₁ rises through zero and ε₂, with the free electrons' part, is 1.9.", "The mean ε₂ of the transitions between bands is already over 1 at 0.3 eV, the lowest energy that is looked at, so no onset is given. A clear window, in which it stays under 1 just above the plasmon, is looked for only where the plasmon lies under 5 eV.", "At 633 nm, depending on the polarisation, the reflectance runs from 72 to 76%, a contrast of 4 points.", "The absorption of a small sphere of it in water has no strong, clear peak between 0.5 and 5 eV, but rises to 110 μm² per μm³ by 5 eV. The sphere's plasmon needs ε₁ near −3.5 and a small ε₂."]}, "run_times": {"this_property": ["r²SCAN single point with independent-particle optics (10 atoms, 400 k-points, 200-point k-mesh for the optics, 131 bands, k·p interpolation between the k-points): 37 s on 16 vCPUs (Intel Xeon)."]}}